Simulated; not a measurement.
{"formula": "Mo6SbS8", "space_group": "R-3", "property": "Mössbauer parameters", "of": {"nucleus": "121Sb"}, "method": {"name": "r²SCAN", "program": "dft", "known_error": "In our tests its isomer shifts missed 16 measured ones by 0.5 mm/s on average, and its quadrupole couplings missed 83 measured ones of various elements, three of them Sb's, by 10% in the median."}, "notes": ["The parameters are for atoms at rest. Velocities are for the γ ray of 37.13 keV. The coupling is eQVzz, for the ground level's tabulated quadrupole moment Q of −543 mb (Stone, IAEA, INDC(NDS)-0833, 2021).", "The isomer shift is against InSb, from the density at the nucleus by a straight line that is fitted to the measured shifts of 16 sites. In our tests that line put InSb itself at +0.47 mm/s, and not at zero. How well it ranks similar crystals hasn't been tested.", "Spin–orbit coupling is left out, which can move the gradients at and beside Sb. In our tests it moved some heavy elements' by next to nothing, and Bi's in Bi₂Se₃ by over half."], "caution": "Some of these results are doubtful; see the notes after them.", "values": {"sites": {"Sb": {"isomer_shift_mm_per_s": -7.66, "quadrupole_coupling_mm_per_s": 0.34, "Vzz_1e21_V_per_m2": -0.78, "asymmetry": 0, "Vzz_axis": "along c (towards a neighbouring S)"}}}, "structure": {"cell": {"a": 9.249, "c": 11.221}, "sites": [["Mo", "18f", 0.0159, 0.1738, 0.4011], ["Sb", "3a", 0, 0, 0], ["S", "6c", 0, 0, 0.2374], ["S", "18f", 0.0053, 0.3804, 0.2528]], "relaxed_in": "r²SCAN", "starting_structure": "a calculated one from the Materials Project"}, "ground_state": {"method": "r²SCAN", "program": "dft", "energy_above_hull_meV_per_atom": 88, "magnetic_order": "none"}, "notes_on_the_results": {"notes": ["At Sb, a coarser mesh of k-points changes the quadrupole coupling by 0.03 mm/s.", "By Löwdin's projections, Sb's valence shell holds 1.93 s and 2.34 p electrons, of which the p orbital along the axis of Vzz holds 0.75 electrons, and the two across it 0.79 each on average. These counts move charge from anions to cations, so they compare only between sites with like neighbours, and to about 0.03 electron. In our tests an imbalance of under 0.2 electron followed the gradient poorly. In a few test crystals an s electron was worth about −19 mm/s of shift, and a p electron +1."]}, "run_times": {"this_property": ["r²SCAN single point with electric field gradients, 2 runs (15 atoms): 7 s (324 k-points) and 12 s (686 k-points) on 16 vCPUs (AMD EPYC).", "r²SCAN single point (15 atoms, 324 k-points): 9 s on 16 vCPUs (AMD EPYC).", "Together these used 7.5 vCPU-minutes."]}}